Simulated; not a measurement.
{"formula": "LaBiO4", "space_group": "C2/c", "property": "spin–orbit splittings at the band edges", "method": {"name": "r²SCAN with spin–orbit coupling", "program": "dft", "known_error": "In our tests on 11 semiconductors with no atom heavier than tellurium, r²SCAN's split-off energies were typically 5% under the measured ones (in Carrier and Wei, arXiv:cond-mat/0403409), while its gaps are usually too narrow, and its spin splittings have had only one test against measurement (Sakano et al., arXiv:1205.3005)."}, "notes": ["The bands, and so the gap, were made self-consistent with spin–orbit coupling, with no atom moved.", "The crystal has an inversion, which with time reversal keeps every level twofold, so no band's spins are split.", "Coordinates of k are in the reciprocal axes of the conventional cell.", "The remaining notes are on the crystal's structure and ground state.", "The gap in r²SCAN is typically 20 to 30% too narrow, by our tests."], "structure": {"cell": {"a": 7.433, "b": 11.573, "c": 5.334, "beta": 128.98}, "sites": [["La", "4e", 0, 0.1389, 0.25], ["Bi", "4e", 0, 0.5952, 0.25], ["O", "8f", 0.1592, 0.2881, 0.6629], ["O", "8f", 0.2305, 0.4706, 0.2214]], "relaxed_in": "r²SCAN", "starting_structure": "a calculated one from the Open Quantum Materials Database"}, "values": {"r²SCAN_gap_without_the_coupling_eV": 1.45, "r²SCAN_gap_with_the_coupling_eV": 1.48, "valence_top_at": "near k = (0.35, 1, −0.38)", "conduction_bottom_at": "Γ", "valence_spin_splitting_meV": 0, "valence_spin_splitting_coefficient_α_eV_Å": 0, "conduction_spin_splitting_meV": 0, "conduction_spin_splitting_coefficient_α_eV_Å": 0}, "ground_state": {"method": "r²SCAN", "program": "dft", "energy_above_hull_meV_per_atom": 2, "magnetic_order": "none"}, "notes_on_the_results": {"notes": ["Without the coupling, neither edge is a threefold level that lies clear of the other bands, so no split-off energy is given."]}, "run_times": {"this_property": ["r²SCAN+SOC single point with band energies (12 atoms, 48 k-points, with a search for the band edges): 81 s on 16 vCPUs (AMD EPYC)."]}}